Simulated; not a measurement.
{"formula": "Cs2CrF6", "space_group": "Fm-3m", "property": "magnetic ground state among collinear orders", "method": {"name": "r²SCAN+U (U = 1 eV on Cr)", "program": "dft", "known_error": "On oxides and halides with a U in our tests, it told rightly whether a magnet has a net moment or is an antiferromagnet in 158 of 184, missed measured ordered moments by 0.3 μB on average, and gave an order to 10 of 11 that really have none. Its competing phases and elements may have used one too. Put on one zero, their energies agreed within 0.13 meV per atom in nine of ten, but about one magnetic run in fifty ended in another state."}, "notes": ["The moments are spins alone, and a site's is that within a sphere whose radius is about 0.4 of its atom's shortest bond.", "In our tests on five chlorides and bromides, the gap in r²SCAN with a U was up to 1.5 eV too narrow. We have tested no fluoride, whose gap may be several eV too narrow."], "caution": "Some of these results are doubtful; see the notes after them.", "structure": {"cell": {"a": 8.959}, "sites": [["Cs", "8c", 0.25, 0.25, 0.25], ["Cr", "4a", 0, 0, 0], ["F", "24e", 0.2044, 0, 0]], "relaxed_in": "r²SCAN+U (U = 1 eV on Cr)", "starting_structure": "a calculated one from the Materials Project"}, "values": {"magnetic_order": "ferromagnetic", "kind_of_order_is_decided_in_this_method": false, "net_moment_μB_per_formula_unit": 2.0, "magnetisation_T": 0.13, "site_moments_μB": {"Cr": 1.63}, "list_of_orders": [{"order": "parallel spins", "energy_meV_per_magnetic_atom": 0}, {"order": "spins opposed in half of the Cr–Cr pairs at 6.33 Å", "energy_meV_per_magnetic_atom": 0.0}, {"order": "spins opposed in 2/3 of the Cr–Cr pairs at 6.33 Å", "energy_meV_per_magnetic_atom": 0.1}, {"order": "no moments", "energy_meV_per_magnetic_atom": 2090}]}, "ground_state": {"method": "r²SCAN+U", "program": "dft", "energy_above_hull_meV_per_atom": 0}, "notes_on_the_results": {"notes": ["By their coarse meshes of k-points, the list's energies can be several meV off.", "The lowest orders that were compared lie within 1 meV per magnetic atom of each other, so in this method the crystal would order only below about 10 K, if at all, unless other pairs of spins couple more strongly.", "The magnetic order is undecided, since the lowest states are too close to rank with confidence. One of them has opposed spins and no net moment, and the values are for another.", "This is the lowest state found from four collinear starts. The list's distances and energies, per Cr, are from rougher runs with fewer k-points, on the structure relaxed from parallel spins. With the full k-points, and relaxed only where that promised a gain, the best other state lies within 0.1 meV per Cr of it. In the list, the state at +2090 is a metal.", "The electrons with a U may settle in several states, and this is the lowest that a search found in this cell. The orbitals with a U have less symmetry than the starting structure, and the atoms were free to follow. A run that starts from free atoms' orbitals, with high parallel spins, ends instead in a metal. Before DFT's relaxation, which may have begun from a structure that a learned potential had relaxed, that lies 40 meV per atom above the lowest state that a search of the orbitals finds."]}}